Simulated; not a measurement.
{"formula": "La3Ni2Si2N3", "space_group": "I4/mmm", "property": "electric field gradients and quadrupole couplings", "method": {"name": "r²SCAN", "program": "our DFT code", "known_error": "In our tests on 74 crystals, 83 quadrupole couplings of various elements lay typically 10% from the measured ones, and within 25% four times in five, though small ones can be far off."}, "notes": ["The gradients are for atoms at rest. Vzz is the tensor's principal value of largest size. A coupling is the size of eQVzz/h, for the isotope's tabulated quadrupole moment Q (Stone, IAEA, INDC(NDS)-0833, 2021). A site's number counts its element's sites in the structure's order.", "The gradient at Ni is less sure than the known error says. In our repeats of gradients over 0.3 × 10²¹ V/m² that passed our other checks, our DFT code's and VASP's sizes differed by over a quarter at 17 of 48 sites of Ni and 12 of 44 of Ir, against 4% of all others."], "caution": "Some of these results are doubtful; see the notes after them.", "structure": {"cell": {"a": 3.806, "c": 22.01}, "sites": [["La", "2a", 0, 0, 0], ["La", "4e", 0, 0, 0.3807], ["Ni", "4d", 0, 0.5, 0.25], ["Si", "4e", 0, 0, 0.1935], ["N", "2b", 0, 0, 0.5], ["N", "4e", 0, 0, 0.1134]], "relaxed_in": "r²SCAN", "starting_structure": "a calculated one from the Open Quantum Materials Database"}, "values": {"sites": {"La1": {"Vzz_1e21_V_per_m2": -5.56, "asymmetry": 0.0, "isotope": "139La", "quadrupole_coupling_size_MHz": 27.7, "highest_NQR_line_MHz": 5.93}, "La2": {"Vzz_1e21_V_per_m2": -1.65, "asymmetry": 0.0, "isotope": "139La", "quadrupole_coupling_size_MHz": 8.21, "highest_NQR_line_MHz": 1.76}, "Ni": {"Vzz_1e21_V_per_m2": -2.45, "asymmetry": 0.0, "isotope": "61Ni", "quadrupole_coupling_size_MHz": 9.61, "highest_NQR_line_MHz": 4.8}, "Si": {"Vzz_1e21_V_per_m2": -1.7, "asymmetry": 0.0}, "N1": {"Vzz_1e21_V_per_m2": 0.16, "asymmetry": 0.0, "Vzz_axis": "along c (towards a neighbouring La)", "isotope": "14N", "quadrupole_coupling_size_MHz": 0.081, "highest_NQR_line_MHz": 0.061}, "N2": {"Vzz_1e21_V_per_m2": -0.62, "asymmetry": 0.0, "Vzz_axis": "along c (towards a neighbouring Si)", "isotope": "14N", "quadrupole_coupling_size_MHz": 0.308, "highest_NQR_line_MHz": 0.231}}}, "ground_state": {"method": "r²SCAN", "program": "our DFT code", "energy_above_hull_meV_per_atom": 0, "magnetic_order": "none"}, "notes_on_the_results": {"notes": ["By Löwdin's projections, N1's p orbital along the axis of Vzz holds 1.37 electrons, and the two across it 1.39 each on average; N2's p orbital along the axis of Vzz holds 1.40 electrons, and the two across it 1.42 each on average. These counts move charge from anions to cations, so they compare only between sites with like neighbours, and to about 0.03 electron. In our tests an imbalance of under 0.2 electron followed the gradient poorly.", "At La1, La2, Ni and Si, a coarser mesh of k-points may change the gradient by up to a quarter, or by 0.04 × 10²¹ V/m² where it is small."]}, "run_times": {"this_property": ["Our DFT code, r²SCAN single point with electric field gradients (10 atoms, 2,700 k-points): 16 s on 16 vCPUs (AMD EPYC).", "Our DFT code, r²SCAN single point with electric field gradients (10 atoms, 1,152 k-points): 32 s on 4 vCPUs (AMD EPYC).", "Our DFT code, r²SCAN single point (10 atoms, 675 k-points): 24 s on 4 vCPUs (AMD EPYC).", "Together these used 8.0 vCPU-minutes."]}}